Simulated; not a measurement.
{"formula": "K4PuO4", "space_group": "P-1", "property": "effective masses", "method": {"name": "r²SCAN+rVV10 without spin–orbit coupling or phonons, as the bare bands' conductivity masses, averaged over each edge's carriers at 300 K", "program": "The DFT code and BoltzTraP2 26.3.1", "known_error": "Our tests don't cover masses that fail their checks, or that are from a gap under 0.1 eV."}, "notes": ["Carrier masses, by BoltzTraP2 on the DFT code's bands in r²SCAN+rVV10 without spin–orbit coupling, whose gap is 0.09 eV. They are averaged over the carriers in all of a band edge's valleys at 300 K, with one relaxation time. The figures in these notes are only a guide, and aren't given as values.", "In reality an actinide's 5f bands are much changed by spin–orbit coupling and by correlation, which are left out, so the figures for any edge that is made of them are only a rough guide.", "The remaining notes are on the crystal's structure and ground state.", "A partly filled 5f shell has several states in r²SCAN, and a calculation can end in one that is up to 0.1 eV per atom above the lowest, with another gap and another ranking of the magnetic orders. An order of the 5f electrons can distort a crystal far more here than it really does: in our tests it strained a cubic one by 3.5%.", "r²SCAN puts the filled 5f levels of plutonium too high and the empty ones too low, so the real gap may be much wider than r²SCAN's, as it was by 1.5 to 2 eV in our tests of three dioxides.", "r²SCAN+rVV10 can choose the wrong magnetic order, or give one to a crystal that really has none."], "caution": "Some of these results are doubtful; see the notes after them.", "structure": {"cell": {"a": 3.553, "b": 6.442, "c": 10.474, "alpha": 101.45, "beta": 98.15, "gamma": 105.99}, "sites": [["K", "2i", 0.2798, 0.8275, 0.6794], ["K", "2i", 0.3601, 0.5937, 0.1511], ["Pu", "1a", 0, 0, 0], ["O", "2i", 0.0325, 0.9211, 0.172], ["O", "2i", 0.3525, 0.7647, 0.9285]], "relaxed_in": "r²SCAN+rVV10", "starting_structure": "a calculated one from the Alexandria database"}, "values": {"electron_mass_mₑ": null, "hole_mass_mₑ": null}, "ground_state": {"method": "r²SCAN+rVV10", "program": "dft", "energy_above_hull_meV_per_atom": 26, "magnetic_order": "antiferromagnetic"}, "notes_on_the_results": {"notes": ["Electrons: 0.55 mₑ at 14° from [110], 7.21 at 15° from [1−1−1] and 8.15 at 35° from [101], with a harmonic mean of 1.44. Within the layers the mass runs from 0.56 mₑ at 15° from the normal to the ac plane to 7.60 at 5° from a, with a harmonic mean of 1.04. Their density-of-states mass, with all bands and valleys, is 1.68 mₑ. At the edge's own wavevector, the next band of its spin lies 0.14 eV higher. Among the states within 0.1 eV of the edge, that vertical distance falls to about 0.04 eV.", "Holes: 0.16 mₑ at 19° from [110], 2.30 at 14° from [1−10] and 28.0 normal to the ab plane, with a harmonic mean of 0.46. Within the layers the mass runs from 0.16 mₑ at 19° from [110] to 2.30 at 14° from [1−10], with a harmonic mean of 0.31. Their density-of-states mass, with all bands and valleys, is 1.70 mₑ. At the edge's own wavevector, the next band of its spin lies 1.24 eV lower. Among the states within 0.1 eV of the edge, that vertical distance falls to about 1.09 eV.", "The magnetic cell is twice as large as the crystal's primitive cell. That folds the bands, so the next band can be the same one, brought from another wavevector.", "The interpolation failed our checks on a uniform k-mesh of 140 points, so these masses are from one of 360, with any finer points near the band edges.", "With a gap under 0.1 eV the masses are unsure, since a slight error in the levels could close it, or change a light mass greatly.", "The remaining notes are on the crystal's structure and ground state.", "The crystal's relaxation began in space group C2/m with 9 atoms in the primitive cell, and didn't keep that symmetry.", "The ground state's moments on plutonium are the spins alone, without the orbital moments that spin–orbit coupling brings. The real moments on plutonium, and their order, may be quite different, or they may vanish.", "Against the structure on which the magnetic orders were first compared, the lowest one's relaxation strains the crystal by up to 18.5% and shifts atoms by up to 0.73 Å."]}, "run_times": {"this_property": ["r²SCAN+rVV10 single point with band energies, 12 runs (18 atoms, 216 k-points, spin-polarised): from 2.3 min (bands at 282 k-points) to 8.8 min (bands at 320 k-points) on 16 vCPUs, summing to 65 min.", "BoltzTraP2, band interpolation and Boltzmann transport (18 atoms, 8 bands, 581 irreducible k-points): 7 s on 4 vCPUs (Intel Xeon).", "BoltzTraP2, band interpolation and Boltzmann transport (18 atoms, 8 bands, 1,680 irreducible k-points): 24 s on 32 vCPUs (Intel Xeon).", "Together these used 18 vCPU-hours."]}}